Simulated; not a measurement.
{"formula": "CoGa2F9", "space_group": "C2/m", "property": "surface energy and band edges", "of": {"face": "(1 1 0)", "terminations": ["half a plane of F, with CoF at 0.72 Å beneath it as cut", "half a plane of F, with GaF at 0.84 Å beneath it as cut"]}, "method": {"name": "r²SCAN+U (U = 2.3 eV on Co) on a slab, with HSE06 for the band edges that are marked so", "program": "dft", "known_error": "Magnets with a gap are untested, and on ten faces of other crystals ionisation energies were on average 0.8 eV too low in r²SCAN and 0.4 eV off in HSE06, and up to 1.7 and 1.1 too low. No slab in those tests had a U."}, "notes": ["The slab was started in the crystal's magnetic order, and no other was tried at the face.", "The band edges are the crystal's own, and leave out the face's states in the gap, which either side may hold.", "The moments are sizes, for each element's outermost atoms, however deep those lie. Each is within a sphere whose radius is about 0.4 of its atom's shortest bond, so a change in that bond at the face changes the value by that alone.", "The cut leaves half of one plane on each side, and a face that ends in a whole plane can have very different values.", "The slab's two sides differ, so its energy and stress are their means, and any pair of numbers is in the order of the terminations.", "The slab is bare and stoichiometric. A learned potential (PET-OMat) chose its cut and starting positions, from which r²SCAN+U relaxed it, with its middle held. A reconstruction may have been missed.", "The remaining notes are on the crystal's structure and ground state.", "In our tests on five chlorides and bromides, the gap in r²SCAN with a U was up to 1.5 eV too narrow. We have tested no fluoride, whose gap may be several eV too narrow.", "r²SCAN+U can choose the wrong magnetic order, or give one to a crystal that really has none.", "With a U, an order of the d orbitals can distort a crystal far more than it really does."], "caution": "Some of these results are doubtful; see the notes after them.", "structure": {"cell": {"a": 9.239, "b": 5.349, "c": 6.539, "beta": 90.27}, "sites": [["Co", "2a", 0, 0, 0], ["Ga", "4i", 0.3324, 0, 0.3348], ["F", "2d", 0, 0.5, 0.5], ["F", "4f", 0.25, 0.25, 0.5], ["F", "4i", 0.1554, 0, 0.1797], ["F", "8j", 0.0939, 0.2539, 0.8373]], "relaxed_in": "r²SCAN+U (U = 2.3 eV on Co)", "starting_structure": "a calculated one, made by putting other elements into a structure from the Materials Project or the Crystallography Open Database and relaxing it with the learned potential PET-OMat", "slab": {"atoms": 120, "thickness_A": 23.1, "surface_cell": {"a": 6.54, "b": 10.68, "gamma": 89.8}}}, "values": {"mean_surface_energy_J_per_m2": 0.66, "ionisation_energy_eV": [10.11, 11.08], "electron_affinity_eV": [7.65, 8.61], "ionisation_energy_hse06_eV": [11.28, 12.27], "electron_affinity_hse06_eV": [7.15, 8.14], "filled_surface_states_above_valence_top_eV": 0.71, "mean_tensile_surface_stress_averaged_over_directions_N_per_m": 0.7, "outer_atoms_move_out_from_slab_middle_A": [{"F": 0.53}, {"F": 0.58}], "moment_within_spheres_of_topmost_atoms_μB": [{"Co": 2.9}, {"Co": 3.14}], "their_moment_within_spheres_in_the_crystal_μB": [{"Co": 3.16}, {"Co": 3.16}]}, "ground_state": {"method": "r²SCAN+U", "program": "dft", "energy_above_hull_meV_per_atom": 37, "magnetic_order": "antiferromagnetic"}, "notes_on_the_results": {"notes": ["Relaxing moves F atoms by up to 1.5 Å, so the values are of a face that has rearranged, and may no longer end as it was cut.", "Relaxed in a learned potential, the crystal itself gains a little by distorting, which may have lowered this surface energy by up to 0.05 J/m².", "In HSE06 the crystal and the slab may have their open shells in different states, so its band edges are less sure.", "The surface stress isn't converged with thickness: a thinner slab gives -0.1 N/m.", "The cut breaks 5.7 Co–F (1.93 Å) and 5.7 Ga–F (1.88 to 1.92 Å) bonds per nm², for the two new faces together.", "In the slab's middle, the orbitals that have a U started from the crystal's own filling. Near its faces they went on from a thinner slab's, which had started from that too. The free atoms were slightly shaken. Some or all of the outer Co ions ended in another filling than the crystal's. The outer ions' other fillings weren't searched, and one may lie lower.", "The remaining notes are on the crystal's structure and ground state.", "The crystal's relaxation began in space group P-3m1 with 12 atoms in the primitive cell, and didn't keep that symmetry."]}, "run_times": {"this_property": ["The learned potential PET-OMat, first guess at the structure, which DFT may not use (24 atoms): 8 s on 4 vCPUs (AMD EPYC).", "The learned potential PET-OMat, screening and relaxations of candidate slabs, 3 runs (at most 96 atoms): from 1.7 min (1 face) to 7.7 min (12 faces) on 16 vCPUs (Intel Xeon), summing to 11 min.", "r²SCAN+U relaxation in a fixed cell, 9 runs (spin-polarised): from 33 s (24 atoms, 48 k-points, 6 steps) to 8.9 min (120 atoms, 6 k-points, cell with vacuum, 7 steps) on 16 vCPUs, summing to 30 min.", "r²SCAN+U single point, 13 runs (spin-polarised): from 19 s (24 atoms, 48 k-points) to 9.8 min (120 atoms, 8 k-points, cell with vacuum) on 16 vCPUs, summing to 25 min.", "r²SCAN+U single point with band energies, 4 runs (spin-polarised): from 8 s (24 atoms, 24 k-points, bands at 1 k-point) to 7.5 min (72 atoms, 12 k-points, bands at 22 k-points, cell with vacuum) on 16 vCPUs (Intel Xeon), summing to 20 min.", "HSE06 single point with band energies (24 atoms, 24 k-points, bands at 3 k-points, spin-polarised): 78 s on 16 vCPUs (Intel Xeon).", "HSE06 single point (48 atoms, 6 k-points, spin-polarised, cell with vacuum): 32 min on 16 vCPUs (AMD EPYC).", "HSE06 single point (72 atoms, 4 k-points, spin-polarised, cell with vacuum): 90 min on 32 vCPUs (Intel Xeon).", "HSE06 single point, with its SCF unconverged, 2 runs (48 atoms, 6 k-points, spin-polarised, cell with vacuum): 3.4 to 14 min each on 16 vCPUs.", "Together these used 85 vCPU-hours.", "These runs were for 3 cuts of its faces together."]}}